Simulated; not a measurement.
{"formula": "MnGeO3", "space_group": "Pbca", "property": "relaxed structure and ground state", "method": {"name": "optB86b-vdW", "program": "VASP 6.6.1", "in_general": "The crystal is relaxed with density functional theory in VASP, a plane-wave PAW code, using optB86b-vdW, a nonlocal van der Waals functional, with spin. DFT starts from a learned potential's guess (PET-MAD or PET-OMat) where that lies near the starting structure, and from the starting structure too where the guess goes far. A few collinear magnetic orders are tried wherever a moment survives, and the relaxation keeps the starting symmetry unless such an order lowers it. All this is at 0 K, for perfectly ordered crystals, without zero-point energy, spin–orbit coupling or a Hubbard U. VASP gives the energies, forces and stresses, and our own optimiser moves the atoms and the cell, with the stress corrected for the finite cutoff.", "caveats": ["This functional's exchange is a GGA's, which makes a magnetic insulator's gap far too narrow, or closes it. In our test rev-vdW-DF2 gave NiCl₂ 1.0 eV, where HSE06 gave 4.2."]}, "notes": ["This functional's exchange is a GGA's, which makes a magnetic insulator's gap far too narrow, or closes it. In our test rev-vdW-DF2 gave NiCl₂ 1.0 eV, where HSE06 gave 4.2."], "structure": {"cell": {"a": 5.474, "b": 19.38, "c": 9.241}, "sites": [["Mn", "8c", 0.1394, 0.1232, 0.1518], ["Mn", "8c", 0.1515, 0.1225, 0.5129], ["Ge", "8c", 0.0368, 0.7294, 0.6569], ["Ge", "8c", 0.2014, 0.028, 0.8365], ["O", "8c", 0.0251, 0.68, 0.1621], ["O", "8c", 0.0467, 0.6902, 0.4866], ["O", "8c", 0.1157, 0.5558, 0.6815], ["O", "8c", 0.1734, 0.5697, 0.9859], ["O", "8c", 0.1782, 0.1923, 0.7205], ["O", "8c", 0.1961, 0.5631, 0.3373]], "relaxed_in": "optB86b-vdW", "starting_structure": "a calculated one from the Materials Project", "before_relaxation": {"space_group": "Pbca", "cell": {"a": 5.474, "b": 19.251, "c": 9.21}, "sites": [["Mn", "8c", 0.1404, 0.1235, 0.1537], ["Mn", "8c", 0.1486, 0.1225, 0.5171], ["Ge", "8c", 0.0368, 0.7293, 0.6567], ["Ge", "8c", 0.1989, 0.0273, 0.8374], ["O", "8c", 0.0247, 0.6803, 0.16], ["O", "8c", 0.0458, 0.6894, 0.4887], ["O", "8c", 0.1146, 0.555, 0.6852], ["O", "8c", 0.1773, 0.5692, 0.9854], ["O", "8c", 0.1793, 0.1936, 0.7212], ["O", "8c", 0.1948, 0.5635, 0.3398]]}}, "values": {"volume_Å3_per_atom": 12.25, "density_g_per_cm3": 4.76, "formation_energy_eV_per_atom": -1.66, "band_gap_eV": 0.32, "least_direct_gap_eV": 0.37, "magnetic_order": "antiferromagnetic", "net_spin_moment_μB_per_formula_unit": 0.0, "largest_atomic_spin_moment_μB": 4.03}, "notes_on_the_results": {"notes": ["Relaxed MnGeO₃: space group Pbca, 80 atoms in the primitive cell, 12.25 Å³ per atom, 4.76 g/cm³", "Neighbours: Mn1 has 6 O at 2.09 to 2.26 Å [MnO₆ octahedron, angles 80 to 100°]. Mn2 has 6 O at 2.05 to 2.39 Å [MnO₆ octahedron, uneven bonds, angles 72 to 110°]. Ge1 and Ge2 have 4 O at 1.74 to 1.83 Å [GeO₄ tetrahedron, angles 95 to 118°]. O1 and O6 have 1 Ge at 1.76 to 1.77 Å and 3 Mn at 2.14 to 2.26 Å. O2 and O4 have 1 Ge at 1.74 to 1.75 Å and 2 Mn at 2.05 to 2.12 Å. O3 and O5 have 2 Ge at 1.78 to 1.83 Å (120 to 128° apart) and 1 Mn at 2.35 to 2.39 Å. The shortest Mn–Ge distance is 3.00 Å, Mn–Mn 3.07 Å and Ge–Ge 3.17 Å.", "Formation energy: −1.660 eV per atom, from antiferromagnetic γ-Mn (space group I4/mmm, not its usual form), Ge (space group Fd-3m) and O₂ molecules.", "Magnetism: antiferromagnetic, with no net moment. Spins are opposed in all of the Mn1–Mn2 pairs at 3.07 Å and in all at 3.19 Å. The spins form (100) layers 1.1 to 1.6 Å apart, two up and two down. The moments within atomic spheres, whose radii are about 0.4 of each atom's shortest bond and so grow with it, are Mn1 ±4.03, Mn2 ±3.99, O1 ±0.03 μB. A doubled cell would be over our limit of 80 atoms, so spins that are one cell apart were parallel in every start.", "This is the lowest state found from eight collinear starts. On the structure relaxed from parallel spins, rougher runs with fewer k-points give the states these energies in meV per Mn, by the share of pairs that are opposed: this order (all of Mn1–Mn2 at 3.14 Å, all of Mn1–Mn1 at 3.28 Å, all of Mn2–Mn2 at 5.01 Å and none of Mn1–Mn2 at 5.07 Å), −33; all of Mn1–Mn2 at 3.14 Å, all of Mn1–Mn1 at 3.28 Å, all of Mn2–Mn2 at 5.01 Å and half of Mn1–Mn2 at 5.07 Å, −33; all of Mn1–Mn2 at 3.14 Å, none of Mn1–Mn1 at 3.28 Å, all of Mn2–Mn2 at 5.01 Å and none of Mn1–Mn2 at 5.07 Å, −33; parallel, 0. With each relaxed and with the full k-points, this state lies 37 meV per Mn below parallel spins. The list leaves out further states, from −31 up.", "Band gap (optB86b-vdW): 0.32 eV, indirect, from a point near k = (0.36, 0, 0) to Γ. The least direct gap is 0.37 eV, at Γ. Here k is in the reciprocal axes of the conventional cell."]}, "run_times": {"this_calculation": ["The learned potential PET-OMat, first guess at the structure, which DFT may not use (80 atoms): 13 s on 4 vCPUs (AMD EPYC).", "VASP, optB86b-vdW single point, 14 runs (80 atoms, spin-polarised): from 19 min (12 k-points, light settings) to 2.0 h (48 k-points) on 32 vCPUs, summing to 8.7 h.", "The learned potential PET-OMat, finite-difference Hessian to precondition DFT's relaxation, 3 runs (80 atoms): 22 to 23 s each on 4 vCPUs (AMD EPYC), summing to 68 s.", "VASP, optB86b-vdW relaxation, 3 runs (80 atoms, 12 k-points, spin-polarised, 4 steps): 94 min to 2.1 h each on 32 vCPUs (AMD EPYC), summing to 5.3 h.", "VASP, optB86b-vdW single point with band energies (80 atoms, 24 k-points, bands at 56 k-points, spin-polarised): 5.1 h on 32 vCPUs (AMD EPYC).", "Together these used 612 vCPU-hours."]}}